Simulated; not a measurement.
{"formula": "SnGe", "space_group": "F-43m", "property": "surface energy and work function", "of": {"face": "(1 1 1)", "terminations": ["Ge, with Sn at 0.89 Å beneath it as cut", "Sn, with Ge at 0.88 Å beneath it as cut"]}, "method": {"name": "r²SCAN on a slab", "program": "dft", "known_error": "In our r²SCAN tests, work functions were 0.2 eV too low on average and up to 0.7 (37 faces of 16 crystals), and five elements' mean surface energies within 21% of measurement; compounds' are untested."}, "notes": ["The surface stress is rough: in our test on one face of a metal, it went from 0.8 to 1.9 N/m with the mesh and the thickness.", "The cut breaks 6.1 Sn–Ge (2.65 Å) bonds per nm², for the two new faces together.", "The slab's two sides differ, so its energy and stress are their means, and any pair of numbers is in the order of the terminations.", "The slab is bare and stoichiometric. A learned potential (PET-OMat) chose its cut and starting positions, from which r²SCAN relaxed it, with its middle held. A reconstruction may have been missed, and no other thickness was tried.", "The values leave out spin–orbit coupling.", "The remaining notes are on the crystal's structure and ground state.", "r²SCAN puts grey tin, the reference for Sn, about 0.1 eV per atom too far below white tin, the metal (against the real difference in Mehl et al., arXiv:2010.07168). So a metal's formation energy can be about 0.1 eV too high for each Sn atom, as our fit to measured intermetallics also finds, with a wide scatter. That changes its energy above the hull only where elemental Sn is a competing phase."], "caution": "The crystal's structure or ground state is in some doubt; see the notes after the results.", "values": {"mean_surface_energy_J_per_m2": 1.02, "work_function_eV": [4.85, 4.49], "mean_tensile_surface_stress_averaged_over_directions_N_per_m": -0.1, "outer_atoms_move_out_from_slab_middle_A": [{"Ge": 0.02}, {"Sn": 0.02}]}, "structure": {"cell": {"a": 6.129}, "sites": [["Sn", "4a", 0, 0, 0], ["Ge", "4c", 0.25, 0.25, 0.25]], "relaxed_in": "r²SCAN", "starting_structure": "a calculated one from the Alexandria database", "slab": {"atoms": 8, "thickness_A": 14.2, "surface_cell": {"a": 4.33, "b": 4.33, "gamma": 120.0}}}, "ground_state": {"method": "r²SCAN", "program": "dft", "energy_above_hull_meV_per_atom": 30, "magnetic_order": "none"}, "notes_on_the_results": {"notes": ["The remaining notes are on the crystal's structure and ground state.", "Only estimates put some other structures of this formula higher, so one may still be lower. They rest partly on a stored DFT result in the DFT code's r²SCAN+rVV10, shifted by a fit to the scale of the DFT code's r²SCAN, and partly on a structure that a learned potential relaxed, and DFT didn't.", "The ground state's bands, in r²SCAN, touch or overlap only slightly, and that functional can close a real gap."]}, "run_times": {"this_property": ["The learned potential PET-OMat, first guess at the structure, which DFT may not use (2 atoms): 10 s on 4 vCPUs (Intel Xeon).", "The learned potential PET-OMat, screening and relaxations of candidate slabs, 3 runs (at most 112 atoms): from 18 s (1 face) to 60 s (7 faces) on 16 vCPUs, summing to 1.8 min.", "r²SCAN relaxation in a fixed cell, 2 runs (cell with vacuum): 24 s (14 atoms, 54 k-points, 4 steps) and 40 s (20 atoms, 45 k-points, 6 steps) on 16 vCPUs (AMD EPYC).", "r²SCAN relaxation in a fixed cell (8 atoms, 81 k-points, cell with vacuum, 4 steps): 20 s on 4 vCPUs (AMD EPYC).", "r²SCAN single point, 2 runs (cell with vacuum): 26 s (14 atoms, 117 k-points) and 46 s (20 atoms, 91 k-points) on 16 vCPUs (AMD EPYC).", "r²SCAN single point, 4 runs: from 19 s (8 atoms, 169 k-points, cell with vacuum) to 83 s (4 atoms, 2,002 k-points) on 4 vCPUs (AMD EPYC), summing to 2.8 min.", "r²SCAN single point with band energies (20 atoms, 91 k-points, bands at 26 k-points, cell with vacuum): 52 s on 16 vCPUs (AMD EPYC).", "Together these used 92 vCPU-minutes.", "These runs were for 3 cuts of its faces together."]}}